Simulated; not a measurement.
{"title": "On fluorinated β-Ga₂O₃(010), with 11.6 F per nm², one Ga atom takes 2 dmae in exchange for the surface's halide", "sort": "ligand exchange", "process": "A model of a step in thermal atomic layer etching. Materials and reagents are varied systematically, so this pair needn't be a known or workable etch.", "surface": "fluorinated β-Ga₂O₃(010), with 11.6 F per nm². The reacting atom is one of the top Ga atoms, chosen for its bonds to F. It starts with 3 F and 2 O as neighbours, of which no F is terminal.", "notation": "Each energy is that of its equation's right side less the left, so it's negative where energy is released. What isn't in square brackets is a gas. dmae is 2-dimethylaminoethoxide.", "series": [{"series": "On fluorides and fluorinated surfaces, a metal atom takes 2 dmae in exchange for the surface's halide", "what_changes": "the surface", "here": "fluorinated β-Ga₂O₃(010), with 11.6 F per nm²"}, {"series": "On fluorinated β-Ga₂O₃(010), with 11.6 F per nm², one Ga atom takes 2 of an anionic ligand in exchange for the surface's halide", "what_changes": "the ligand", "here": "dmae"}, {"series": "On fluorinated β-Ga₂O₃(010), with 11.6 F per nm², one Ga atom takes one dmae after another", "what_changes": "their number", "here": 2}], "method": {"slab": "The slab was cut from the bulk crystal, with 6 planes, of which the lowest 2 are held. Some of the top layer's O were each exchanged for two F, at places that were sought with the learned potential PET-MAD and ranked in r²SCAN+rVV10. Its back has the same ending, which is held too. For this record DFT relaxed all but the 48 held atoms of the slab's 136 (Ga₄₈O₅₆F₃₂), in a periodic cell of 11.59 by 12.21 Å at 104° (1.37 nm²) that is 30 Å high.", "dft": "Plane-wave PAW DFT in our DFT code, with a cutoff of 570 eV (around which the plane waves fade out), the Γ point alone, Gaussian smearing of 0.02 eV and a dipole correction. Each gas is one molecule in a box, at the same cutoff. Structures were converged on r²SCAN+rVV10's own forces, to 0.03 eV/Å unless a doubt says otherwise, by our optimiser, in which a learned potential only chooses the next point. Each energy is then a single point with a search for lower electronic states, magnetic ones included. The values in HSE06-D3(BJ), rev-vdW-DF2, RPBE and ωB97M-V are such single points on r²SCAN+rVV10's structures, and not those methods' own minima or saddles. RPBE has no dispersion term, so can put a state that dispersion binds, as it does a large adsorbed molecule, far too high.", "search": "Each changed surface was searched with the potential PET-MAD-S 1.6, learned from r²SCAN without spin, with D3(BJ) added, in 144 to 624 relaxations from random starts, short hot dynamics, ligands placed anew and hops of anions. Only forms in which every ligand is whole and bonded to the reacting atom, and no other metal atom has moved by over 1.6 Å, were counted. Those counts include a deeper search, from new starts and with more moves of anions, for the surface with 2 dmae on its Ga atom and 2 F fewer and the surface without its Ga atom and 3 F. The vacancy was also searched without the limit on moves. Molecules' shapes and spins were searched with the learned potential OrbMol-v2. DFT relaxed the lowest one or few of each, and its own lowest is given. A lower form may exist."}, "known_errors": ["This sort missed our check against the temperatures at which chlorosilanes and TiCl₄ begin to etch fluoride powders, which tests only an order. Over 17 cases, the energy of an atom's whole removal from one flat face in r²SCAN+rVV10 put 28 of 38 like pairs (74%) in the measured order, where the mark was 75% and chance gives 50%. Those cases rest on seven slabs, and no other ligand or sort of surface was tested.", "A search with twice the effort and another seed led DFT to a form of one of the changed surfaces over 0.1 eV lower in 11 of 46 repeated cases (by up to 1.33 eV). Those repeats were made without any deeper search. On halides, slabs with 1.5 to 2.1 times the atoms changed 12 cases' energies by 0.076 eV on average (2.1% of their mean size), and by at most 0.22. VASP, on the same structures and where it found the same total moments, changed 26 cases' energies by 0.035 eV on average (1.3% of their mean size), and by at most 0.18. A finer k-mesh changed 24 cases' energies by 0.007 eV on average (0.2% of their mean size), and by at most 0.08.", "With two or more ligands on the atom, one search alone can miss a far lower form. ", "Molecules and crystals passed our check of the changes between like cases, against measured or tabulated enthalpies, which include the vibrations that these energies lack. r²SCAN+rVV10's mean errors, with their shares of the enthalpies' mean size, were 0.17 eV (5%) for 19 sublimations of halides, 0.10 eV (9%) for 13 gaseous dimers and adducts, 0.31 eV (33%) for 9 gas reactions that each exchange two to four F for Cl (half of it from InF₃ alone) and 0.33 eV (35%) for 4 reactions that form gaseous acetylacetonates. In the first two groups its values mostly lie above the enthalpies. On r²SCAN+rVV10's structures the four shares were 4, 8, 50 and 52% in HSE06-D3(BJ); 11, 10, 39 and 46% in rev-vdW-DF2; 43, 42, 41 and 53% in RPBE; 4, 5, 35 and 24% in ωB97M-V.", "Energies are electronic ones, extrapolated to no smearing, with no zero-point, thermal or entropy terms and no spin–orbit coupling. They hold for this slab and coverage, and the slab's size wasn't varied for this case.", "These are differences between minima. No barrier was calculated, nor any decomposition of the ligands, and each gas is the one written molecule, though some would condense or form larger ones."], "values": [{"quantity": "energy to take up the last ligand from its acid", "definition": "[the surface with 1 dmae on its Ga atom and 1 F fewer] + Hdmae → [the surface with 2 dmae on its Ga atom and 2 F fewer] + HF", "eV": {"r²SCAN+rVV10": -0.65, "HSE06-D3(BJ)": -0.67, "rev-vdW-DF2": -0.53, "RPBE": 0.82, "ωB97M-V": -0.73}, "agreement": "The 4 methods with dispersion agree on the sign, and span 0.20 eV, or 31% of r²SCAN+rVV10's value. RPBE, without dispersion, has the opposite sign to r²SCAN+rVV10."}, {"quantity": "energy for the atom to leave with its ligands", "definition": "[the surface with 2 dmae on its Ga atom and 2 F fewer] → [the surface without its Ga atom and 3 F] + GaF(dmae)₂", "eV": {"r²SCAN+rVV10": 5.82, "HSE06-D3(BJ)": 5.36, "rev-vdW-DF2": 4.79, "RPBE": 1.39, "ωB97M-V": 5.92}, "agreement": "The 4 methods with dispersion agree on the sign, and span 1.13 eV, or 19% of r²SCAN+rVV10's value. RPBE, without dispersion, has the same sign as r²SCAN+rVV10."}, {"quantity": "energy for the atom to leave as its plain halide", "definition": "[the starting surface] → [the surface without its Ga atom and 3 F] + GaF₃", "eV": {"r²SCAN+rVV10": 4.97, "HSE06-D3(BJ)": 4.35, "rev-vdW-DF2": 3.98, "RPBE": 2.21, "ωB97M-V": 4.9}, "agreement": "The 4 methods with dispersion agree on the sign, and span 0.99 eV, or 20% of r²SCAN+rVV10's value. RPBE, without dispersion, has the same sign as r²SCAN+rVV10."}, {"quantity": "energy of the whole removal from this site", "definition": "[the starting surface] + 2 Hdmae → [the surface without its Ga atom and 3 F] + GaF(dmae)₂ + 2 HF", "eV": {"r²SCAN+rVV10": 3.52, "HSE06-D3(BJ)": 3.07, "rev-vdW-DF2": 2.76, "RPBE": 1.78, "ωB97M-V": 3.49}, "agreement": "The 4 methods with dispersion agree on the sign, and span 0.76 eV, or 22% of r²SCAN+rVV10's value. RPBE, without dispersion, has the same sign as r²SCAN+rVV10."}, {"quantity": "energy of the vacancy's healing", "definition": "[the surface without its Ga atom and 3 F] → [the surface without its Ga atom and 3 F, with its other metal atoms free to change sites]", "eV": {"r²SCAN+rVV10": -1.22, "HSE06-D3(BJ)": -1.05, "rev-vdW-DF2": -0.94, "RPBE": -0.64, "ωB97M-V": -1.12}, "agreement": "The 4 methods with dispersion agree on the sign, and span 0.28 eV, or 23% of r²SCAN+rVV10's value. RPBE, without dispersion, has the same sign as r²SCAN+rVV10."}], "notes": ["In the search for the surface with 2 dmae on its Ga atom and 2 F fewer, the learned potential met a form 0.23 eV below its own lowest, in which a ligand was no longer bonded to the reacting atom, and which DFT didn't calculate. That form was passed over, so the state may be metastable.", "The energies of leaving and removal are to the vacancy at the atom's own site. Adding the energy of healing gives them once its neighbours have moved."], "states": {"about": "All of these are r²SCAN+rVV10's, unless a key names another method. An atom's number is its place in the cell, and a bonded neighbour is any atom within about 1.3 times the sum of the covalent radii. A slab's gap and edges are those of the whole thin slab at its k-points, surface states and underside included, so they aren't the material's own. Where a molecule has no bound empty level, its LUMO is a state of its box. The dipole is the whole cell's, and is positive where its positive end is on top. Numbers differ from state to state. Positions are those of the reacting atom, its ligands and their bonded neighbours, or of the atoms around a vacancy, with the vacuum along +z.", "each": [{"state": "the starting surface", "formula": "Ga₄₈O₅₆F₃₂", "bonded_neighbours_Å": {"Ga125": "O102 1.85, O116 1.87, F109 1.93, F131 1.94, F129 1.98"}, "bonds_that_tie_it_to_the_surface_Å": {"Ga125": [1.85, 1.87, 1.93, 1.94, 1.98]}, "bader_charges_e": {"Ga125": 2.11}, "gap_eV": {"r²SCAN+rVV10": 3.34, "HSE06-D3(BJ)": 4.58}, "band_edges_from_the_vacuum_eV": {"r²SCAN+rVV10": {"highest_filled": -8.92, "lowest_empty": -5.59}, "HSE06-D3(BJ)": {"highest_filled": -9.83, "lowest_empty": -5.24}}, "dipole_e_Å": 0.0, "positions_Å": "O102 4.33 -0.01 13.62; F109 5.69 2.14 14.81; O116 2.88 2.11 14.84; Ga125 4.26 0.91 15.23; F129 5.79 0.00 16.08; F131 2.89 0.00 16.27"}, {"state": "the surface with 1 dmae on its Ga atom and 1 F fewer", "formula": "Ga₄₈C₄H₁₀NO₅₇F₃₁", "other_starts_relaxed_by_dft_lie_higher_by_eV": [0.0, 0.0, 0.16], "bonded_neighbours_Å": {"Ga125": "O116 1.92, O102 1.95, O136 2.19, F109 1.97, F130 2.07, N139 2.11"}, "bonds_that_tie_it_to_the_surface_Å": {"Ga125": [1.92, 1.95, 1.97, 2.07]}, "ligands'_bonds_to_metal_atoms_Å": ["dmae: O136–Ga125 2.19, O136–Ga126 1.86, N139–Ga125 2.11"], "rise_from_its_starting_place_Å": 0.26, "bader_charges_e": {"Ga125": 2.02, "O136": -1.2, "N139": -1.07, "sum over the ligands": -0.41}, "gap_eV": {"r²SCAN+rVV10": 3.3, "HSE06-D3(BJ)": 4.55}, "dipole_e_Å": 1.01}, {"state": "the surface with 2 dmae on its Ga atom and 2 F fewer", "formula": "Ga₄₈C₈H₂₀N₂O₅₈F₃₀", "other_starts_relaxed_by_dft_lie_higher_by_eV": [0.0, 0.06, 0.12, 0.45, 0.45], "bonded_neighbours_Å": {"Ga125": "O116 1.85, O151 1.87, O102 1.93, O135 2.10, F109 1.89"}, "bonds_that_tie_it_to_the_surface_Å": {"Ga125": [1.85, 1.89, 1.93]}, "ligands'_bonds_to_metal_atoms_Å": ["dmae: O135–Ga118 1.96, O135–Ga125 2.10, N138–Ga118 2.15", "dmae: O151–Ga125 1.87, O151–Ga127 2.12, N154–Ga127 2.14"], "rise_from_its_starting_place_Å": 0.0, "bader_charges_e": {"Ga125": 2.03, "O135": -1.2, "N138": -1.08, "O151": -1.22, "N154": -1.07, "sum over the ligands": -0.92}, "gap_eV": {"r²SCAN+rVV10": 3.18, "HSE06-D3(BJ)": 4.38}, "band_edges_from_the_vacuum_eV": {"r²SCAN+rVV10": {"highest_filled": -6.59, "lowest_empty": -3.4}, "HSE06-D3(BJ)": {"highest_filled": -7.42, "lowest_empty": -3.04}}, "dipole_e_Å": 1.59, "positions_Å": "O102 4.30 0.15 13.71; F109 6.02 1.65 15.00; O116 2.55 2.16 14.88; Ga118 2.97 3.98 15.01; Ga125 4.18 1.33 15.23; Ga127 1.64 -0.82 15.44; O135 4.51 3.26 16.00; C136 4.46 3.48 17.39; C137 3.01 3.40 17.82; N138 2.18 4.31 16.98; C139 2.34 5.71 17.47; C140 0.76 3.92 17.14; H141 5.05 2.72 17.92; H142 4.90 4.46 17.62; H143 2.64 2.39 17.63; H144 2.86 3.64 18.87; H145 3.36 6.06 17.31; H146 1.65 6.35 16.95; H147 2.10 5.73 18.54; H148 0.62 2.91 16.74; H149 0.49 3.94 18.20; H150 0.12 4.62 16.61; O151 3.26 0.18 16.38; C152 3.68 -0.41 17.62; C153 2.81 -1.62 17.91; N154 1.42 -1.35 17.50; C155 0.88 -0.27 18.35; C156 0.55 -2.53 17.70; H157 4.73 -0.72 17.56; H158 3.58 0.34 18.41; H159 3.16 -2.49 17.37; H160 2.84 -1.85 18.99; H161 1.35 0.68 18.11; H162 -0.19 -0.17 18.19; H163 1.07 -0.52 19.40; H164 0.94 -3.39 17.16; H165 0.51 -2.78 18.77; H166 -0.45 -2.29 17.34"}, {"state": "Hdmae", "formula": "C₄H₁₁NO", "bonded_neighbours_Å": {"H1": "O2 0.97"}, "bader_charges_e": {"H1": 0.57, "O2": -1.14, "N5": -1.05}}, {"state": "HF", "formula": "HF", "bonded_neighbours_Å": {"H1": "F2 0.92"}, "bader_charges_e": {"H1": 0.72, "F2": -0.72}}, {"state": "the surface without its Ga atom and 3 F", "formula": "Ga₄₇O₅₆F₂₉", "other_starts_relaxed_by_dft_lie_higher_by_eV": [0.31], "bonded_neighbours_Å": {"Ga125": "F129 1.74, O103 1.90, O102 1.94, O115 1.96, O113 2.07", "O115": "Ga117 1.78, Ga99 1.89, Ga125 1.96", "O102": "Ga81 1.84, Ga98 1.87, Ga125 1.94", "Ga117": "F131 1.72, F110 1.94, O115 1.78, O90 1.88", "F129": "Ga125 1.74", "F127": "Ga124 1.72", "Ga97": "O112 1.91, O101 1.92, O85 1.93, O105 2.07, O73 2.13, F110 1.94", "Ga124": "F127 1.72, F109 1.87, O114 1.83, O101 1.87"}, "gap_eV": {"r²SCAN+rVV10": 3.19, "HSE06-D3(BJ)": 4.46}, "dipole_e_Å": -0.48, "positions_Å": "Ga97 4.27 13.74 13.60; O102 1.35 11.76 13.66; O115 -0.17 13.72 14.86; Ga117 1.11 14.94 15.05; Ga124 4.48 10.82 15.21; Ga125 -0.06 11.77 14.98; F127 4.19 11.77 16.62; F129 -0.16 11.69 16.72"}, {"state": "GaF(dmae)₂", "formula": "GaC₈H₂₀N₂O₂F", "bonded_neighbours_Å": {"Ga1": "F2 1.80, O3 1.84, O19 1.84, N6 2.14, N22 2.14"}, "bader_charges_e": {"Ga1": 1.94, "F2": -0.78, "O3": -1.21, "N6": -1.09, "O19": -1.21, "N22": -1.09}, "homo_lumo_gap_eV": {"r²SCAN+rVV10": 5.44, "HSE06-D3(BJ)": 5.98}, "positions_Å": "Ga1 8.88 9.95 8.96; F2 8.22 9.50 7.34; O3 10.64 9.47 9.23; C4 10.84 8.14 9.62; C5 9.59 7.30 9.37; N6 8.40 8.05 9.81; C7 7.16 7.49 9.28; C8 8.34 8.15 11.28; H9 11.67 7.70 9.05; H10 11.12 8.08 10.68; H11 9.65 6.32 9.87; H12 9.47 7.14 8.29; H13 7.00 6.47 9.67; H14 7.21 7.47 8.19; H15 6.33 8.13 9.58; H16 7.48 8.76 11.55; H17 8.25 7.15 11.72; H18 9.24 8.63 11.66; O19 7.68 10.82 10.06; C20 7.54 12.19 9.84; C21 8.14 12.59 8.49; N22 9.44 11.91 8.32; C23 10.47 12.47 9.21; C24 9.90 11.95 6.93; H25 6.48 12.47 9.84; H26 8.02 12.76 10.64; H27 7.50 12.23 7.68; H28 8.25 13.68 8.39; H29 10.14 12.39 10.24; H30 11.38 11.90 9.09; H31 10.65 13.53 8.97; H32 9.15 11.48 6.29; H33 10.09 12.98 6.60; H34 10.82 11.37 6.85"}, {"state": "GaF₃", "formula": "GaF₃", "bonded_neighbours_Å": {"Ga1": "F4 1.72, F2 1.72, F3 1.72"}, "bader_charges_e": {"Ga1": 2.07, "F4": -0.69}}, {"state": "the surface without its Ga atom and 3 F, with its other metal atoms free to change sites", "formula": "Ga₄₇O₅₆F₂₉", "other_starts_relaxed_by_dft_lie_higher_by_eV": [0.27, 0.5], "bonded_neighbours_Å": {"Ga124": "O112 1.88, O114 1.89, O102 1.91, O103 1.95, F127 1.94", "O114": "Ga116 1.81, Ga124 1.89, Ga99 1.94", "O102": "Ga81 1.82, Ga98 1.89, Ga124 1.91", "Ga116": "F130 1.72, F126 1.92, O114 1.81, O90 1.85", "F127": "Ga125 1.87, Ga124 1.94", "Ga97": "O85 1.89, O111 1.89, O101 1.93, O105 2.02, O73 2.20, F126 1.94", "Ga98": "O86 1.87, O112 1.88, O102 1.89, O107 1.96, O74 1.98", "Ga125": "F128 1.86, F127 1.87, F110 1.90, F109 1.90, O103 2.02, O104 2.03"}, "gap_eV": {"r²SCAN+rVV10": 3.37, "HSE06-D3(BJ)": 4.61}, "dipole_e_Å": -0.31}]}, "run_times": ["r²SCAN+rVV10 relaxation in our DFT code, with the learned potential PET-MAD choosing the steps, 17 runs (132 to 166 atoms): 33 to 431 s each on 16 vCPUs (AMD EPYC, Intel Xeon).", "r²SCAN+rVV10 single point in our DFT code, with a search for lower electronic states, 17 runs (132 to 166 atoms): 56 to 449 s each on 16 vCPUs (AMD EPYC, Intel Xeon).", "search for low forms with the learned potential PET-MAD and D3(BJ), 5 runs (132 to 166 atoms): 1,571 to 3,575 s each on 16 vCPUs (AMD EPYC, Intel Xeon).", "search for low forms with the learned potential PET-MAD and D3(BJ), 3 runs (132 to 136 atoms): 1,759 to 1,982 s each on 32 vCPUs (AMD EPYC, Intel Xeon).", "rev-vdW-DF2 single point in our DFT code, with a search for lower electronic states, 5 runs (132 to 166 atoms): 44 to 192 s each on 16 vCPUs (AMD EPYC, AMD EPYC 9755, Intel Xeon).", "RPBE single point in our DFT code, with a search for lower electronic states, 5 runs (132 to 166 atoms): 32 to 130 s each on 16 vCPUs (AMD EPYC, Intel Xeon).", "HSE06-D3(BJ) single point in our DFT code, with a search for lower electronic states, 3 runs (132 to 136 atoms): 14 to 20 s each on one H200.", "ωB97M-V single point in our DFT code, with a search for lower electronic states, 3 runs (132 to 136 atoms): 28 to 46 s each on one H200.", "HSE06-D3(BJ) single point in our DFT code, with a search for lower electronic states, 2 runs (151 to 166 atoms): 20 to 24 s each on one H100.", "ωB97M-V single point in our DFT code, with a search for lower electronic states, 2 runs (151 to 166 atoms): 48 to 53 s each on one H100.", "search for a molecule's low forms with the learned potential OrbMol-v2, 4 runs (2 to 34 atoms): 16 to 84 s each on 8 vCPUs (AMD EPYC, Intel Xeon).", "r²SCAN+rVV10 relaxation of a molecule in our DFT code, with the learned potential OrbMol-v2 choosing the steps, 4 runs (2 to 34 atoms): 12 to 95 s each on 16 vCPUs (AMD EPYC, Intel Xeon).", "r²SCAN+rVV10 single point of a molecule in our DFT code, with a search for lower electronic states, 3 runs (2 to 17 atoms): 29 to 51 s each on 8 vCPUs (AMD EPYC).", "rev-vdW-DF2 single point of a molecule in our DFT code, with a search for lower electronic states, 3 runs (2 to 17 atoms): 18 to 31 s each on 8 vCPUs (AMD EPYC).", "RPBE single point of a molecule in our DFT code, with a search for lower electronic states, 3 runs (2 to 17 atoms): 9 to 18 s each on 8 vCPUs (AMD EPYC).", "HSE06-D3(BJ) single point of a molecule in our DFT code, with a search for lower electronic states (17 atoms): 17 s on one H200.", "ωB97M-V single point of a molecule in our DFT code, with a search for lower electronic states (17 atoms): 19 s on one H200.", "HSE06-D3(BJ) single point of a molecule in our DFT code, with a search for lower electronic states, 2 runs (2 to 4 atoms): 19 to 23 s each on 8 vCPUs (AMD EPYC).", "ωB97M-V single point of a molecule in our DFT code, with a search for lower electronic states, 2 runs (2 to 4 atoms): 61 to 66 s each on 8 vCPUs (AMD EPYC).", "r²SCAN+rVV10 single point of a molecule in our DFT code, with a search for lower electronic states (34 atoms): 73 s on 16 vCPUs (Intel Xeon).", "rev-vdW-DF2 single point of a molecule in our DFT code, with a search for lower electronic states (34 atoms): 57 s on 16 vCPUs (Intel Xeon 6975P-C).", "RPBE single point of a molecule in our DFT code, with a search for lower electronic states (34 atoms): 32 s on 16 vCPUs (Intel Xeon).", "HSE06-D3(BJ) single point of a molecule in our DFT code, with a search for lower electronic states (34 atoms): 17 s on one H100.", "ωB97M-V single point of a molecule in our DFT code, with a search for lower electronic states (34 atoms): 28 s on one H100."]}